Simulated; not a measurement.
{"formula": "Cu2GaS3", "space_group": "Imm2", "property": "Bader charges", "method": {"name": "r²SCAN, with Bader's analysis of the density", "program": "our DFT code", "known_error": "In our tests on over 100 crystals, our DFT code's and VASP's mean charges of an element differed by 0.01 e in the median, and by about 0.3 e at most, in perchlorates, where our DFT code's match a calculation with all the electrons."}, "notes": ["Sites are numbered by element in the order of the structure's list, and are given only where an element's atoms differ by 0.05 e or more.", "A Bader charge is not an oxidation state: in a salt it's usually smaller, and in an alloy it also counts how the atoms share the space.", "Our own script averages the atoms' charges, and gives any maximum of the density on a bond between two like atoms of a non-metal or metalloid to those atoms.", "Electrons between the atoms, as in an electride, count as an atom's unless the density has a maximum there."], "structure": {"cell": {"a": 3.672, "b": 11.181, "c": 5.316}, "sites": [["Cu", "4d", 0, 0.3306, 0], ["Ga", "2a", 0, 0, 0.0167], ["S", "2b", 0, 0.5, 0.2514], ["S", "4d", 0, 0.1687, 0.2549]], "relaxed_in": "r²SCAN", "starting_structure": "a calculated one from the Alexandria database"}, "values": {"mean_charges_e": {"Cu": 0.61, "Ga": 1.28, "S": -0.84}, "charges_of_unlike_sites_e": {"S1": -0.88, "S2": -0.81}, "mean_basin_volumes_Å3": {"Cu": 13.2, "Ga": 12.5, "S": 23.4}}, "ground_state": {"method": "r²SCAN", "program": "our DFT code", "energy_above_hull_meV_per_atom": 0, "magnetic_order": "none"}, "run_times": {"this_property": ["Our DFT code, r²SCAN single point with Bader charges (6 atoms, 960 k-points): 32 s on 4 vCPUs (AMD EPYC)."]}}